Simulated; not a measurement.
{"step": "CH3OH* → CH3* + OH*", "face": "TaSi₂(10-12)", "about": "Part of a network of reactions for the thermal atomic layer deposition of TaSi2 on itself. The slab was cut from the crystal at rev-vdW-DF2's lattice (a = 4.800, c = 6.586 Å), and is 7.6 Å thick, with its lowest 52% of atoms held and Si outermost. In rev-vdW-DF2 it had the lowest surface energy of 24 endings of 6 low-index faces that aren't polar, each in its smallest cell, at chemical potentials midway between those of the film's equilibria with its two neighbouring solids. In rev-vdW-DF2's tests of this slab with Cl, CO and an adatom, a finer k-mesh than the energies' moved an energy of adsorption by up to 0.009 eV (0.6%), a wider cell (where the site was the same) by 0.01 eV (0.7%), and more held layers by 0.06 eV (3.8%), where the percentages are of those energies' mean size.", "method": "Plane-wave PAW DFT in our DFT code. rev-vdW-DF2 made the structures and vibrations, from starts that learned potentials proposed, and r²SCAN+rVV10, optB88-vdW and RPBE are single points on those structures. optB88-vdW is close kin to rev-vdW-DF2, so their agreement shows little, and RPBE has no dispersion, so it binds large fragments too weakly. A star marks what is adsorbed. Each fragment is alone in its cell on a clean face, where a film that grows is crowded and rough. Energies are electronic, with no zero-point energy unless they say so. The slab is Ta27Si60, with its lowest 45 atoms held, in a cell of 1.53 nm² by 25 Å, with a dipole correction. Its k-mesh is 2×2 shifted for structures and 3×3 shifted for energies, which are extrapolated from a Gaussian smearing of 0.2 eV. Each energy had a search for lower electronic states. rev-vdW-DF2's also tested for a magnet, and the other methods have spin only where it found one. Wavenumbers are with the slab held still, so by the reduced mass the stretch of a bond to one of its atoms is too low, by up to about half where that atom is much the lighter. Reactants and products are each at their lowest found, and apart, from runs that aren't among those timed here. Free molecules and solids were relaxed in rev-vdW-DF2 too, in cells and meshes of their own, and each method has one cutoff for them and the slab. Atoms count as bonded within 1.22 times the sum of their covalent radii plus 0.1 Å, and hollows of different stacking aren't told apart.", "search": "The learned potential PET-MAD began 18 scans and 40 guesses with the bonds half made, and refined the lowest, which it also tried at 24 other places. Another learned potential climbed from 32 copies of the lowest tops. DFT tried 4 of the lowest paths, and a lower one may exist. Moves between sites and conformers are taken to be faster than the step. One calculator jumped between all these structures, which is the likely cause of any warning on its trajectory's energy.", "known_errors": ["Against 15 barriers of small molecules on Ru, Rh, Ir and NiAl, derived from measurements (three are those of functionals that match molecular beams, one of them RPBE), the mean absolute error was 0.41 eV (46% of the mean size) in rev-vdW-DF2, 0.50 (55%) in r²SCAN+rVV10, 0.35 (39%) in optB88-vdW and 0.16 (18%) in RPBE. On average rev-vdW-DF2 put the 7 from the gas 0.56 eV (77%) too low, the 5 splittings on the surface 0.29 eV (31%) too low and the 3 recombinations 0.28 eV (22%) too high. In rev-vdW-DF2, 29 differences between them of over 0.2 eV (0.87 on average) were 58% off, and 86% had the right sign. So rev-vdW-DF2 missed our pass mark (0.2 eV and 25%, with differences under 50% off and 85% right in sign). RPBE met it. Trends between faces are barely tested. No measured case had a halogen, a precursor or a large ligand, or was on Mo or a silicide.", "A random 162 steps were searched again on PET-MAD alone, about three times as hard and from another seed. In rev-vdW-DF2 its top was over 0.1 eV lower (about 14% of a typical barrier) in 24, and that much higher in 11. Only 10 of the lower ones were converged saddles that lead to the products, and those were at most 0.5 eV lower.", "As a test of the program alone, VASP made r²SCAN+rVV10 single points on the same structures for 1099 steps of smaller fragments without spin. Its barriers differed from our DFT code's by a mean 0.004 eV (0.6% of their mean size), and by at most 0.03."], "outcome": "The top is a saddle that was converged on DFT's forces, with a negative curvature along its mode. DFT relaxations from its two sides gave the structures before and after it. Those could stop at 0.05 eV/Å, so either may be a shelf and no true minimum.", "top_above_the_reactants_eV": {"rev-vdW-DF2": 1.1, "r²SCAN+rVV10": 1.01, "optB88-vdW": 1.07, "RPBE": 1.11, "range": "0.10 eV, 9% of their mean size (0.09 eV without RPBE)"}, "top_above_the_free_molecule_eV": {"rev-vdW-DF2": 0.51, "r²SCAN+rVV10": 0.33, "optB88-vdW": 0.45, "RPBE": 1.07, "range": "0.74 eV, 125% of their mean size (0.18 eV without RPBE)", "signs": "agree"}, "reaction_energy_eV": {"rev-vdW-DF2": -1.68, "r²SCAN+rVV10": -1.95, "optB88-vdW": -1.65, "RPBE": -1.46, "range": "0.49 eV, 29% of their mean size (0.30 eV without RPBE)", "signs": "agree"}, "rates": {"about": "By transition-state theory, at kT/h over the highest in free energy of the top and the two sides, with no tunnelling, diffusion or count of equivalent paths. Where two fragments meet, a constant is per site, and is to be multiplied by both coverages. The adsorbate's atoms vibrate harmonically on a rigid slab, with imaginary modes and those under 50 cm⁻¹ raised to that, which understates the entropy of what is loosely bound.", "°C": [200, 300, 400], "forward": {"rev-vdW-DF2_zero_point_change_to_the_top_eV": -0.15, "rev-vdW-DF2_prefactor_over_the_top_at_300_°C_per_s": "2.8e+13", "log10_rate_constant_per_s": {"rev-vdW-DF2": [3.1, 5.0, 6.4], "r²SCAN+rVV10": [4.1, 5.8, 7.1], "optB88-vdW": [3.5, 5.3, 6.6], "RPBE": [3.0, 5.0, 6.3], "range": [1.1, 0.8, 0.8], "range_without_RPBE": [1.0, 0.8, 0.7]}}, "backward": {"rev-vdW-DF2_zero_point_change_to_the_top_eV": -0.05, "rev-vdW-DF2_prefactor_over_the_top_at_300_°C_per_s": "2.2e+14", "log10_rate_constant_per_s": {"rev-vdW-DF2": [-14.8, -9.6, -6.0], "r²SCAN+rVV10": [-16.7, -11.2, -7.3], "optB88-vdW": [-14.1, -9.1, -5.5], "RPBE": [-12.6, -7.8, -4.4], "range": [4.1, 3.4, 2.9], "range_without_RPBE": [2.6, 2.1, 1.8]}}, "from_the_gas": {"about": "Of an ideal gas that is trapped at every collision, and then either leaves or takes this step, on 15 sites a nm².", "collisions_per_site_and_s_at_10_Pa": [14000.0, 13000.0, 12000.0], "log10_chance_per_collision": {"rev-vdW-DF2": [-7.7, -6.7, -5.9], "r²SCAN+rVV10": [-5.8, -5.1, -4.6], "optB88-vdW": [-7.0, -6.1, -5.5], "RPBE": [-13.6, -11.6, -10.1], "range": [7.8, 6.5, 5.5], "range_without_RPBE": [1.9, 1.6, 1.3]}}}, "in_rev-vdW-DF2": {"apart": {"CH3OH*": "O to 1 Ta", "CH3*": "C to 1 Si and 1 Ta; H to 1 Ta", "OH*": "O to 1 Si and 1 Ta"}, "along_the_path": {"before": {"eV_against_the_top_on_the_structures_mesh": -1.17, "parting_C1–O5_Å": 1.45, "bonded": "O to 1 Ta"}, "top": {"eV_against_the_top_on_the_structures_mesh": 0.0, "parting_C1–O5_Å": 2.07, "bonded": "O to 1 Si and 1 Ta"}, "after": {"eV_against_the_top_on_the_structures_mesh": -2.77, "parting_C1–O5_Å": 3.44, "bonded": "C to 1 Si; O to 1 Si and 1 Ta"}}, "at_the_top": {"bonds_to_the_slab_Å": {"O5–Si(s)": [1.85], "O5–Ta(s)": [2.4]}, "own_bonds_Å": {"C1–H2": 1.09, "C1–H3": 1.09, "C1–H4": 1.09, "O5–H6": 0.98}, "bader_charge_e": -0.52, "bader_charges_e": {"C1": 0.01, "H2": 0.04, "H3": 0.06, "H4": 0.06, "O5": -1.25, "H6": 0.57}, "work_function_eV": {"clean": 4.94, "with_it": 4.42}, "d_band_centre_of_the_bonded_atoms_when_clean_eV": 0.62, "moment_of_the_cell_μB": 0.7, "largest_move_of_a_slab_atom_Å": 0.18, "wavenumbers_cm-1": "267i 52 69 80 184 233 345 582 607 628 863 924 1360 1372 3017 3188 3197 3484", "structure_Å": "C1 0.00 0.00 2.77; H2 0.58 -0.51 3.54; H3 -1.07 -0.17 2.73; H4 0.39 0.93 2.37; O5 0.54 -1.19 1.17; H6 1.07 -1.86 1.66; Ta(s) 1.89 -0.79 -0.78; Si(s) -0.49 -2.05 -0.10"}}, "notes": ["The top's structure and vibrations were found without spin. Its single point has spin, which lowers it by 0.06 eV in rev-vdW-DF2.", "No barrier was sought between the gas and its adsorbed state."], "doubts": ["Some of these results are doubtful; see the notes after them."], "notes_on_the_results": {"doubts": ["The top has a force of 0.71 eV/Å in the run that gave its energy."]}, "run_times": ["a search for a fragment's poses with the learned potential PET-MAD (93 atoms): 357 s on 16 vCPUs (Intel Xeon).", "a search for a step's saddles with the learned potential PET-MAD (93 atoms): 2,029 s on 16 vCPUs (Intel Xeon).", "rev-vdW-DF2 search for a saddle and its ends in our DFT code, with the learned potential PET-MAD choosing the steps, 3 runs (93 atoms): 1,794 to 6,262 s each on 16 vCPUs (AMD EPYC, Intel Xeon).", "rev-vdW-DF2 relaxation of a slab in our DFT code (87 atoms): 36 s on 16 vCPUs (AMD EPYC).", "rev-vdW-DF2 single point on a slab in our DFT code, with a search for lower electronic states, 3 runs (87 to 93 atoms): 24 to 512 s each on 16 vCPUs (AMD EPYC).", "r²SCAN+rVV10 single point on a slab in our DFT code, with a search for lower electronic states, 2 runs (87 to 93 atoms): 135 to 527 s each on 16 vCPUs (AMD EPYC, Intel Xeon).", "optB88-vdW single point on a slab in our DFT code, with a search for lower electronic states, 2 runs (87 to 93 atoms): 43 to 259 s each on 16 vCPUs (AMD EPYC, Intel Xeon).", "RPBE single point on a slab in our DFT code, with a search for lower electronic states, 2 runs (87 to 93 atoms): 48 to 454 s each on 16 vCPUs (AMD EPYC, Intel Xeon).", "searches for saddles and their ends with a learned potential, and not DFT (93 atoms): 75 s on one shared H100.", "rev-vdW-DF2 force constants of an adsorbate by finite differences in our DFT code (93 atoms): 1,050 s on 16 vCPUs (Intel Xeon)."]}